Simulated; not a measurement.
{"formula": "Sr3CrN3", "space_group": "P6_3/m", "property": "electric field gradients and quadrupole couplings", "method": {"name": "r²SCAN", "program": "dft", "known_error": "In our tests on 74 crystals, 83 quadrupole couplings of various elements lay typically 10% from the measured ones, and within 25% four times in five, though small ones can be far off."}, "notes": ["The gradients are for atoms at rest. Vzz is the tensor's principal value of largest size. A coupling is the size of eQVzz/h, for the isotope's tabulated quadrupole moment Q (Stone, IAEA, INDC(NDS)-0833, 2021)."], "caution": "Some of these results are doubtful; see the notes after them.", "structure": {"cell": {"a": 7.787, "c": 5.211}, "sites": [["Sr", "6h", 0.357, 0.0833, 0.25], ["Cr", "2c", "1/3", "2/3", 0.25], ["N", "6h", 0.1224, 0.6839, 0.25]], "relaxed_in": "r²SCAN", "starting_structure": "a calculated one from the Materials Project"}, "values": {"sites": {"Sr": {"Vzz_1e21_V_per_m2": 3.81, "asymmetry": 0.15, "isotope": "87Sr", "quadrupole_coupling_size_MHz": 28.1, "highest_NQR_line_MHz": 4.67}, "Cr": {"Vzz_1e21_V_per_m2": 13.2, "asymmetry": 0.0, "isotope": "53Cr", "quadrupole_coupling_size_MHz": 48.0, "highest_NQR_line_MHz": 24.0}, "N": {"Vzz_1e21_V_per_m2": 3.99, "asymmetry": 0.35, "Vzz_axis": "along c", "isotope": "14N", "quadrupole_coupling_size_MHz": 1.97, "highest_NQR_line_MHz": 1.65}}}, "ground_state": {"method": "r²SCAN", "program": "dft", "energy_above_hull_meV_per_atom": 0, "magnetic_order": "none"}, "notes_on_the_results": {"notes": ["By Löwdin's projections, N's p orbital along the axis of Vzz holds 1.26 electrons, and the two across it 1.41 each on average. These counts move charge from anions to cations, so they compare only between sites with like neighbours, and to about 0.03 electron. So small an imbalance says little about the gradient.", "At Sr and Cr, a coarser mesh of k-points may change the gradient by up to a quarter, or by 0.04 × 10²¹ V/m² where it is small.", "The remaining notes are on the crystal's structure and ground state.", "The ground state's bands, in r²SCAN, touch or overlap only slightly, and that functional can close a real gap."]}, "run_times": {"this_property": ["r²SCAN single point with electric field gradients, 2 runs (14 atoms): 10 s (768 k-points) and 13 s (490 k-points) on 16 vCPUs.", "r²SCAN single point (14 atoms, 490 k-points): 7 s on 16 vCPUs (AMD EPYC).", "Together these used 8.0 vCPU-minutes."]}}